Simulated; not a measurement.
{"molecule": "RhO", "what": "The cross section and rate for the ionisation of rhodium monoxide by electrons, with its polarisability, in the gas", "formula": "ORh", "about": "Each species is calculated as one molecule in vacuum, in its lowest form found. Molecules are chosen to fill series, and some have never been made.", "series": ["The ions of MO, in the gas", "The ions of RhOₙ, in the gas", "The ions of Rh(O)Hₙ, in the gas", "The ions of RhOFₙ, in the gas", "The ions of RhOClₙ, in the gas", "The ions of RhOBrₙ, in the gas", "The ions of RhOIₙ, in the gas", "The ions of RhO(OH)ₙ, in the gas"], "method": {"structure": "The lowest form found of the neutral, a quartet, from starts that the learned potential OrbMol-v2 proposed. It was relaxed in ωB97X-D3(BJ), in PySCF.", "cross_section": "The binary-encounter-Bethe (BEB) model of Kim and Rudd (Phys. Rev. A 50, 3954), a formula with no fitted constant, on the binding and kinetic energies of Hartree–Fock orbitals from PySCF 2.15.1. Those are in def2-TZVP. The level with the largest share (95%) of the orbital that ωB97X-D3(BJ)'s ion lacks is moved to ωB97M-V's vertical ionisation energy, as is any that lies above that, and the others keep Hartree–Fock's energies, which are often too deep. The rates depend strongly on those levels, so they're rougher than the peak. It's the total over all the ions that a collision gives, but leaves out excitation followed by autoionisation. Orbitals of like energies are listed together. Atoms beyond Ne have that basis uncontracted, and SBKJC core potentials, after Huo and Kim (Chem. Phys. Lett. 319, 576). Ionisation from those cores is left out.", "on_G₀W₀'s_levels": "The same sum, on ωB97X-D3(BJ)'s orbitals in that basis, with their binding energies from PySCF's G₀W₀ (density-fitted, by analytic continuation), and with no level moved. Each estimates a band of the photoelectron spectrum, without spin–orbit coupling, though beyond about 20 eV a real band often breaks up into satellites. Levels that DFT puts deeper than 40 eV only keep DFT's energies, and are marked so. A level's make-up is Löwdin's, in the free atoms' orbitals. Each spin has levels of its own, which only roughly stand for the ion's multiplets.", "dipole_and_polarisability": "ωB97M-V without its VV10 term, in PySCF, with all electrons in x2c-TZVPPall and diffuse functions. The polarisability is the electronic part alone, from the dipole in small static fields."}, "checks_against_measurements": ["On 1 measured peak cross section of a transition metal's compound, BEB on Hartree–Fock's levels is off by 0.30 Å² (2.0%), but that is too few to judge. BEB on G₀W₀'s levels is off by 9.7%.", "The rates, and the cross sections away from the peak, aren't checked.", "On 23 measured first photoelectron bands of transition metals' compounds (mostly closed shells), G₀W₀ is off by a mean of 0.25 eV (2.6%) and at most 0.7 eV, which passes the limit of 5% that was set beforehand. Their deeper levels aren't checked.", "On 16 measured polarisabilities (of hydrides, halides, three metallocenes and OsO4), ωB97M-V is off by a mean of 0.31 Å³ (3.6%), which passes the limit of 6% that was set beforehand, as do its trends. It had no case like this one, so this counts as unchecked."], "vertical_ionisation_energy_eV": {"ωB97M-V": 8.67, "PBE0-D3(BJ)": 8.81, "r²SCAN-D4": 8.86, "B2GP-PLYP-D3(BJ)": 8.89, "CCSD(T)": 8.65}, "Hartree–Fock_orbitals_[binding_eV,kinetic_eV,electrons]": [[9.4, 60.6, 1, "moved to the ionisation energy"], [9.9, 51.9, 2], [10.2, 73.9, 2], [11.6, 80.5, 2], [12.0, 75.0, 2], [12.7, 65.3, 1], [16.4, 67.6, 3], [29.8, 78.6, 1], [34.8, 85.7, 1], [62.0, 64.7, 3], [65.5, 64.7, 2], [68.1, 65.0, 1], [99.8, 43.1, 1], [103.4, 43.1, 1], [558.9, 794.7, 2]], "BEB_cross_section_Å²": {"10 eV": 0.0883, "12 eV": 0.57, "15 eV": 1.6, "20 eV": 3.14, "30 eV": 5.17, "50 eV": 6.85, "70 eV": 7.31, "100 eV": 7.3, "200 eV": 6.14, "500 eV": 3.81, "1000 eV": 2.37}, "its_peak": {"eV": 83, "Å²": 7.37}, "BEB_rate_coefficient_for_Maxwellian_electrons_m³_per_s": {"kT = 2 eV": {"value": 2.9e-16, "with_the_methods'_highest_and_lowest_ionisation_energies": [2.8e-16, 2.9e-16]}, "kT = 3 eV": {"value": 2.1e-15, "with_the_methods'_highest_and_lowest_ionisation_energies": [2e-15, 2.1e-15]}, "kT = 5 eV": {"value": 1.2e-14, "with_the_methods'_highest_and_lowest_ionisation_energies": [1.2e-14, 1.2e-14]}, "kT = 10 eV": {"value": 5.5e-14, "with_the_methods'_highest_and_lowest_ionisation_energies": [5.4e-14, 5.5e-14]}}, "on_G₀W₀'s_levels": {"G₀W₀_levels_[binding_eV,kinetic_eV,electrons,make-up]": [[8.5, 50.3, 1, "38% Rh 4d, 33% Rh 5s"], [8.7, 73.2, 2, "100% Rh 4d"], [9.4, 78.5, 2, "55% Rh 4d, 43% O 2p"], [10.0, 73.8, 2, "100% Rh 4d"], [11.3, 58.6, 2, "57% O 2p, 42% Rh 4d"], [12.5, 69.3, 1, "60% O 2p, 31% Rh 4d"], [13.6, 64.2, 2, "56% O 2p, 44% Rh 4d"], [14.1, 72.2, 1, "57% O 2p, 36% Rh 4d"], [26.5, 82.0, 1, "86% O 2s"], [28.7, 85.2, 1, "88% O 2s"], [55.9, 65.1, 3, "99% Rh 4p", "DFT's"], [56.9, 65.2, 2, "100% Rh 4p", "DFT's"], [59.0, 65.0, 1, "98% Rh 4p", "DFT's"], [90.0, 43.8, 2, "99% Rh 4s", "DFT's"], [523.2, 793.9, 2, "100% O 1s", "DFT's"]], "BEB_cross_section_Å²": {"10 eV": 0.285, "12 eV": 0.998, "15 eV": 2.24, "20 eV": 4.07, "30 eV": 6.29, "50 eV": 8.08, "70 eV": 8.54, "100 eV": 8.46, "200 eV": 7.04, "500 eV": 4.33, "1000 eV": 2.67}, "its_peak": {"eV": 80, "Å²": 8.58}, "BEB_rate_coefficient_for_Maxwellian_electrons_m³_per_s": {"kT = 2 eV": 4.7e-16, "kT = 3 eV": 3.1e-15, "kT = 5 eV": 1.6e-14, "kT = 10 eV": 6.9e-14}, "agreement": "Its first level, at 8.49 eV, is 2% below ωB97M-V's vertical ionisation energy without its spin–orbit shift. Its peak is 16% above that on Hartree–Fock's levels, and its rate at kT = 3 eV is 47% above theirs."}, "in_ωB97M-V": {"dipole_moment_D": 4.22, "mean_polarisability_Å³": 5.6}, "atoms_in_ωB97X-D3(BJ)_Å": "Rh 0.000 0.000 0.000; O -0.872 -1.417 -0.332", "run_times": ["ωB97X-D3(BJ) relaxations of a neutral species, with its vibrations, and its single points in four functionals and with spin–orbit coupling, and its ions at that structure, its Hartree–Fock orbitals and its dipole in small fields, in PySCF (2 atoms): 172 s on 4 vCPUs (AMD EPYC).", "ωB97X-D3(BJ) single points of a neutral and its cation, with the neutral's Hartree–Fock orbitals and G0W0 levels, in PySCF (2 atoms): 8 s on 4 vCPUs (AMD EPYC)."]}